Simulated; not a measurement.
{"property": "binding energies and charge levels of a defect pair", "host": "silicon", "formula": "Si", "space_group": "Fd-3m", "defect": "C on a site of Si next to an interstitial Cr", "symbol": "C_Si–Cr_i", "method": "The defects' values and the gaps are calculated by DFT, and not measured. The main ones are the hybrid HSE06's, with r²SCAN's beside them where those were obtained. The program is the DFT code (and for some runs version 0.2.0), a plane-wave PAW code, at 420 eV, with one mean-value k-point in each supercell. In every functional the cell is held at r²SCAN's lattice, and the host's sites and the distances between them are r²SCAN's. At each charge r²SCAN relaxed many starts in the small cell (sites, bonds made or broken, spins and random moves), and the best of those in the main cell. HSE06 then relaxed the best few at the charges that might be stable, with further starts where a carrier might settle on one atom. In the main cell the lowest states' energies add r²SCAN's change from that k-point to a 2×2×2 mesh. Charged cells have Kumagai and Oba's correction (Phys. Rev. B 89, 195205), by our own code, with the static permittivity. Band edges are the perfect crystal's in the same functional, a hybrid's from a coarse mesh plus r²SCAN's change to a fine one, and they aren't shifted to the measured gap. As a check of the size, r²SCAN's lowest structures were relaxed again in the large cell. There is no spin–orbit coupling, dispersion term or vibrational energy. Each run's spin is collinear and fixed. Open shells with no net spin were tried only on dangling bonds in a covalent crystal, or where some moments had turned over by themselves. Holes on separate anions were mostly tried only with parallel spins, so their net spin is undecided.", "known_error": "Against 60 measured levels of pairs, most of them in Si and none a deep one in an oxide, this method's HSE06 missed by 0.09 eV on average and by at most 0.42, so close levels or spins may be in the wrong order, and 14 of the 60 came out metastable or at or beyond a band's edge. Against 18 measured binding energies HSE06 missed by 0.21 eV on average and by at most 0.74, nearly always binding too strongly. Other functionals' values weren't checked against measurements. Levels in wide-gap oxides and nitrides are probably less sure, since they move with the share of exact exchange. The large cell moved about 95% of r²SCAN's levels and bindings by 0.09 eV or less, though it tends to move a layered host's further. Searching 61 defects again, with three times the random moves, found a lower state in HSE06 for 5 of them, by 0.2 to 0.5 eV, and at 7 of 183 stable charges.", "definitions": "The two parts are nearest neighbours of their kinds of site, and an interstitial lies beside its partner or on an atom beside it. A binding energy is the separate parts' energy less the pair's, so it's positive where they attract. At a fixed charge the parts share it in the cheapest way that their counted states allow, which may leave a hole (h⁺) or an electron (e⁻) to the crystal. At a given Fermi level each has its own stable charge, and electrons come and go at that level. A neutral defect is the lowest of its neutral state and its charged ones with their carriers given to the crystal, at the band's edge or self-trapped. Each charge has the lowest sites, shape and spin that were found for it, so a level may join states on unlike sites. Levels are thermodynamic. Stable charges, structures and unlabelled values are HSE06's. A level at or just beyond an edge is of a localised state, and may lie inside the real gap, above all where HSE06's is too narrow. Another functional's values are for the same charges, from its own valence band, and may lie outside its own gap. They're left out where no such state was obtained in it, or its lowest isn't counted. A state isn't counted if a carrier has over 30% of its weight spread on the far half of the atoms, so shallow, hydrogen-like levels are missing, and such a donor or acceptor shows as charged across the gap. Nor is one in which the host breaks down at an extreme charge, by joining its anions with more holes than the parts bring or by further atoms leaving their sites, though most that have a milder charge's shape do count, as do most pairs with v_O at +2. Such states weren't searched in full. A state's energy is its cell's less the perfect cell's, with its electrons exchanged at the valence band's top and no reservoir for its atoms. Its nearest atoms are in Å from its middle. An atom's moment is the spin in its share of the cell, which can be a neighbour's dangling bond's. A small v is a vacancy.", "notes_with_values_in_HSE06_unless_they_name_another_method": [], "band_gap_eV": {"HSE06": 1.14, "r2SCAN": 0.77}, "binding_energies": {"at_fixed_charge": [{"reaction": "C_Si(0) + Cr_i(+1) → C_Si–Cr_i(+1)", "binding_eV": {"HSE06": -0.21, "r2SCAN": -0.17, "r2SCAN_in_the_large_cell": -0.18}}, {"reaction": "C_Si(0) + Cr_i(0) → C_Si–Cr_i(0)", "binding_eV": {"HSE06": 0.32, "r2SCAN": 0.28, "r2SCAN_in_the_large_cell": 0.25}}], "by_fermi_level_in_HSE06": [{"fermi_level": "the valence band's top", "reaction": "C_Si(0) + Cr_i(+1) → C_Si–Cr_i(+1)", "binding_eV": {"HSE06": -0.21}}, {"fermi_level": "mid-gap", "reaction": "C_Si(0) + Cr_i(+1) → C_Si–Cr_i(+1)", "binding_eV": {"HSE06": -0.21}}, {"fermi_level": "the conduction band's bottom", "reaction": "C_Si(0) + Cr_i(+1) + e⁻ → C_Si–Cr_i(0)", "binding_eV": {"HSE06": 0.33}}], "between_neutral_defects_in_HSE06": {"binding_eV": {"HSE06": 0.32}, "with_their_carriers_in_the_crystal": []}}, "stable_charges_in_HSE06": [1, 0], "charge_transition_levels": [{"transition": "(+1/0)", "above_valence_band_eV": {"HSE06": 0.6, "r2SCAN": 0.28, "r2SCAN_in_the_large_cell": 0.29}, "below_conduction_band_in_HSE06_eV": 0.54}], "parts_alone": {"C_Si": {"stable_charges_in_HSE06": [0], "charge_transition_levels": []}, "Cr_i": {"stable_charges_in_HSE06": [1], "charge_transition_levels": []}}, "states": [{"method": "HSE06, with r²SCAN's change to the finer mesh in its energy", "charge": 2, "stable_for_fermi_levels_eV": null, "net_spin_μB": 4, "structure": "One C lies on a 4-fold site of Si, with 4 Si at 2.01 to 2.02 Å. One Cr lies between the sites, with 9 Si at 2.42 to 2.68 Å and 1 C at 2.99 Å. Those two atoms are 2.99 Å apart. Its largest moments, in μB, are 3.52 on Cr.", "energy_eV": {"HSE06": -2988.359}, "of_which_Kumagai_Oba_correction_eV": 0.471}, {"method": "HSE06, with r²SCAN's change to the finer mesh in its energy", "charge": 1, "stable_for_fermi_levels_eV": [0.0, 0.6], "net_spin_μB": 5, "structure": "One C lies on a 4-fold site of Si, with 4 Si at 2.00 to 2.02 Å. One Cr lies between the sites, with 9 Si at 2.42 to 2.69 Å and 1 C at 3.01 Å. Those two atoms are 3.01 Å apart. Its largest moments, in μB, are 3.88 on Cr, 0.11 on Si and 0.11 on Si.", "energy_eV": {"HSE06": -2988.65}, "of_which_Kumagai_Oba_correction_eV": 0.138, "nearest_atoms": ["C 0.00 0.00 -1.50", "Cr 0.00 0.00 1.50", "Si -1.17 -1.17 -2.62", "Si 1.17 1.17 -2.62", "Si 1.18 -1.17 -0.35", "Si -1.17 1.18 -0.35", "Si 1.46 1.46 2.76", "Si -1.46 -1.46 2.76", "Si 0.00 0.00 4.10", "Si -0.03 -2.68 1.25", "Si -2.68 -0.03 1.25", "Si 2.68 0.03 1.25", "Si 0.03 2.68 1.25"], "next_state_found": {"method": "HSE06, with r²SCAN's change to the finer mesh in its energy", "higher_by_eV": {"HSE06": 0.12}, "net_spin_μB": 5, "structure": "One C lies on a 4-fold site of Si, with 4 Si at 1.99 to 2.11 Å and 1 Cr at 2.22 Å. One Cr lies between the sites, with 1 C at 2.22 Å and 9 Si at 2.46 to 2.80 Å. Those two atoms are 2.22 Å apart. Its largest moments, in μB, are 3.84 on Cr, 0.12 on Si, 0.12 on Si and 0.12 on Si."}}, {"method": "HSE06, with r²SCAN's change to the finer mesh in its energy", "charge": 0, "stable_for_fermi_levels_eV": [0.6, 1.14], "net_spin_μB": 4, "structure": "One C lies 0.54 Å from a 4-fold site of Si, with 3 Si at 1.92 to 1.94 Å and 1 Cr at 2.07 Å. One Cr lies between the sites, with 1 C at 2.07 Å and 8 Si at 2.38 to 2.95 Å. Those two atoms are 2.07 Å apart. Its largest moments, in μB, are 3.68 on Cr and -0.11 on Si.", "energy_eV": {"HSE06": -2988.047}, "of_which_Kumagai_Oba_correction_eV": 0, "nearest_atoms": ["C 0.72 0.22 -0.72", "Cr -0.72 -0.22 0.72", "Si 1.63 1.64 -1.63", "Si 1.80 -0.70 0.60", "Si -0.60 -0.70 -1.80", "Si -1.07 2.11 1.07", "Si -2.41 0.71 2.41", "Si 0.48 -2.08 2.19", "Si -2.19 -2.08 -0.48", "Si -0.94 -0.74 3.61", "Si -3.61 -0.74 0.94"], "next_state_found": {"method": "HSE06", "higher_by_eV": {"HSE06": 0.43}, "net_spin_μB": 4, "structure": "One C lies on a 4-fold site of Si, with 4 Si at 1.98 to 2.03 Å. One Cr lies between the sites, with 9 Si at 2.41 to 2.68 Å and 1 C at 2.97 Å. Those two atoms are 2.97 Å apart. Its largest moments, in μB, are 3.60 on Cr."}}, {"method": "HSE06, with r²SCAN's change to the finer mesh in its energy", "charge": -1, "stable_for_fermi_levels_eV": null, "net_spin_μB": 3, "structure": "One C lies 0.37 Å from a 4-fold site of Si, with 4 Si at 1.93 to 2.00 Å. One Cr lies between the sites, with 9 Si at 2.38 to 2.65 Å. Those two atoms are 3.30 Å apart. Its largest moments, in μB, are 3.16 on Cr.", "energy_eV": {"HSE06": -2986.262}, "of_which_Kumagai_Oba_correction_eV": 0.057}, {"method": "HSE06", "charge": -2, "stable_for_fermi_levels_eV": null, "net_spin_μB": 0, "structure": "One C lies 0.40 Å from a 4-fold site of Si, with 4 Si at 1.92 to 1.98 Å. One Cr lies between the sites, with 9 Si at 2.28 to 2.62 Å. Those two atoms are 3.29 Å apart.", "energy_eV": {"HSE06": -2984.202}, "of_which_Kumagai_Oba_correction_eV": 0.319}], "search": {"charges_tried": [-3, -2, -1, 0, 1, 2, 3], "r2SCAN_relaxations_in_the_small_cell": 411, "r2SCAN_relaxations_in_the_main_cell": 48, "HSE06_relaxations": 14}, "host_crystal": {"lattice": "relaxed in r²SCAN", "primitive_cell_Å": ["0.0000 2.7221 -2.7221", "-2.7221 -2.7221 0.0000", "0.0000 2.7221 2.7221"], "atoms_Å": ["Si -2.0415 0.6805 -2.0416", "Si -0.6805 2.0416 2.0416"], "static_permittivity_in_r2SCAN_xx_yy_zz": [11.7, 11.7, 11.7], "supercells": {"small": {"atoms": 64, "nearest_image_Å": 10.9}, "main": {"atoms": 216, "nearest_image_Å": 16.3, "matrix": [[-3, -6, -3], [-3, 0, 3], [-3, 0, -3]], "k_point": [0.23, -0.23, -0.25]}, "large": {"atoms": 512, "nearest_image_Å": 21.8}}}, "run_times": ["search of many r²SCAN relaxations, four at a time, in the small cell, 10 runs (64 to 65 atoms): 559 to 2,438 s each on 16 vCPUs (AMD EPYC).", "r²SCAN relaxation, in the main cell, 49 runs: 70 to 665 s each on 8 vCPUs (AMD EPYC, Intel Xeon).", "HSE06 band edges, in the primitive cell (2 atoms): 7 s on 32 vCPUs (AMD EPYC).", "r²SCAN band edges, in the primitive cell, 2 runs (2 atoms): 6 to 14 s each on 32 vCPUs (AMD EPYC).", "HSE06 relaxation, in the main cell, 15 runs: 7 to 396 s each on one H100.", "r²SCAN single point, in the main cell on 2×2×2 k-points, 23 runs: 87 to 1,005 s each on 16 vCPUs (AMD EPYC, Intel Xeon).", "r²SCAN single point, in the main cell, 9 runs: 118 to 192 s each on 8 vCPUs (AMD EPYC).", "r²SCAN relaxation, in the large cell: 113 s on 32 vCPUs (AMD EPYC).", "r²SCAN relaxation, in the large cell, 2 runs: 17 to 18 s each on one H100."]}